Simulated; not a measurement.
{"formula": "HgSe", "space_group": "Pm-3n", "property": "relaxed structure and formation energy", "method": {"name": "r²SCAN+rVV10", "program": "dft"}, "notes": ["A learned potential took the relaxation's first steps, and DFT finished it. No distortion of lower symmetry was looked for, except any that an order of spins or orbitals brings, so the crystal may be unstable against one.", "The values with spin–orbit coupling rest on a further run, with no atom moved. All the others leave it out.", "The hull is built from a list of measured and predicted phases of these elements, in the same method. Most of those were relaxed by a learned potential and then loosely by DFT, which in a few left the potential's cell as it was."], "caution": "Some of these results are doubtful; see the notes after them.", "values": {"formation_energy_eV_per_atom": -0.102, "energy_above_hull_meV_per_atom": 151, "cohesive_energy_eV_per_atom": 1.82, "band_gap_eV": 0.0, "states_at_fermi_level_per_eV_per_atom": 0.006, "unenhanced_sommerfeld_coefficient_mJ_per_K2_per_mol_of_atoms": 0.014, "density_g_per_cm3": 6.41, "volume_Å3_per_atom": 36.21, "magnetic_order": "none", "formation_energy_with_spin_orbit_eV_per_atom": -0.111, "band_gap_with_spin_orbit_eV": 0.0, "states_at_fermi_level_with_spin_orbit_per_eV_per_atom": 0.0, "dimensions_of_bonding": 3, "is_polar": false, "nearest_neighbours_Å": {"Hg–Se": 2.68}, "neighbours": {"Hg": "4 Se at 2.68 Å [HgSe₄ tetrahedron, angles 90 to 120°]", "Se": "4 Hg at 2.68 Å"}, "shortest_distances_of_other_pairs_Å": {"Hg–Hg": 3.79}, "lowest_mixture_of_other_formulas": [{"formula": "Hg2Se", "space_group": "C2/c", "share_of_atoms": 0.5, "formation_energy_eV_per_atom": -0.123, "structure_is_from": "our own calculations"}, {"formula": "HgSe2", "space_group": "Pa-3", "share_of_atoms": 0.5, "formation_energy_eV_per_atom": -0.07, "structure_is_by_analogy": true}], "energy_above_that_mixture_meV_per_atom": -6}, "measured": ["Measured on HgSe (F-43m): band gap 0.0 eV (zero-gap material).", "Measured on HgSe (F-43m): cohesive energy 1.82 eV per atom (298 K).", "Measured on HgSe (F-43m): cohesive energy 80 kcal/mol.", "Measured on HgSe (F-43m): density 8.26 g/cm³ (298 K).", "Measured on HgSe (sphalerite, F-43m): density 8.25 g/cm³.", "Measured on HgSe (tiemannite, F-43m): density 8.19 g/cm³.", "Measured on HgSe (F-43m): formation enthalpy -59.5 kJ/mol (298 K).", "Measured on HgSe (F-43m): formation enthalpy -10.4 kcal/mol (298 K).", "Measured on HgSe (sphalerite, F-43m): formation enthalpy -58.6 kJ/mol.", "Measured on HgSe (F-43m): volume 28.07 Å³/atom (diffraction).", "Measured on HgSe (F-43m): volume 27.98 Å³/atom (diffraction)."], "structure": {"cell": {"a": 7.574}, "sites": [["Hg", "6c", 0.25, 0, 0.5], ["Se", "6d", 0.25, 0.5, 0]], "relaxed_in": "r²SCAN+rVV10", "before_relaxation": {"source": "a calculated one from the Alexandria database", "space_group": "Pm-3n", "cell": {"a": 7.704}, "sites": [["Hg", "6c", 0.25, 0, 0.5], ["Se", "6d", 0.25, 0.5, 0]]}}, "notes_on_the_results": {"notes": ["The states at the Fermi level are averaged over about 0.1 eV. The mesh of k-points doesn't resolve so few, so they and the Sommerfeld coefficient are only rough.", "In a separate calculation of its elastic constants at 0 K, a strain lowered the structure's energy, so it came out mechanically unstable. These values are for it undistorted.", "Through its 4 Se, Hg shares edges with 2 Hg, and corners with 8 Hg (Hg–Se–Hg 120°).", "The formation energy is relative to solid Hg and trigonal Se.", "The crystal lies 151 meV per atom above another structure of this formula, one from the Materials Project in space group P3_221. That structure has a formation energy of −0.254 eV per atom and 26.2 Å³ per atom, and is listed with 6 atoms in its primitive cell. On its own mesh of k-points, that structure's gap is 1.1 eV in r²SCAN+rVV10. The Materials Project or the COD lists a sample in that space group.", "Another structure of this formula, a measured one (COD 9000047) in space group F-43m, lies 127 meV per atom below the crystal.", "This formula's usual form at room temperature is the measured one in space group F-43m, though that isn't the lowest in this calculation.", "No lower state came from starting with parallel spins.", "Any gap is under 0.05 eV, as the valence and conduction bands touch or nearly do.", "With spin–orbit coupling it has no gap, as the valence and conduction bands touch. Without it there is none, as they touch.", "Its bands, in r²SCAN+rVV10, touch or overlap only slightly, and that functional can close a real gap."], "on_the_method": {"known_error": "On compounds with a large volume per atom in our tests, it missed measured formation enthalpies by 0.06 eV per atom and volumes by 1.7% on average. Its competing phases and elements may have used any of our builds. Put on one zero, their energies agreed within 0.13 meV per atom in nine of ten, but about one magnetic run in fifty ended in another state."}}, "run_times": {"relaxation_and_ground_state": ["The learned potential PET-MAD, first guess at the structure, which DFT may not use (12 atoms): 14 s on 4 vCPUs (AMD EPYC).", "r²SCAN+rVV10 single point, 4 runs (12 atoms): from 15 s (5×5×5 k-mesh, light settings) to 29 s (5×5×5 k-mesh, spin-polarised, light settings) on 4 vCPUs (Intel Xeon), summing to 84 s.", "r²SCAN+rVV10 relaxation, 2 runs (12 atoms): 14 s (5×5×5 k-mesh, 4 steps) and 14 s (256 k-points, 2 steps) on 16 vCPUs (Intel Xeon).", "r²SCAN+rVV10 single point with band energies, 4 runs (12 atoms, 108 k-points): from 13 s (bands at 36 k-points) to 23 s (bands at 85 k-points) on 16 vCPUs (Intel Xeon), summing to 76 s.", "r²SCAN+rVV10 single point with band energies (12 atoms, 108 k-points, bands at 2 k-points): 16 s on 4 vCPUs (Intel Xeon).", "r²SCAN+rVV10 single point with density of states (12 atoms, 54 k-points, 432-point k-mesh for the density of states): 17 s on 16 vCPUs (Intel Xeon).", "r²SCAN+rVV10+SOC single point with density of states (12 atoms, 54 k-points, 432-point k-mesh for the density of states): 3.1 min on 16 vCPUs (Intel Xeon).", "r²SCAN+rVV10+SOC single point with band energies, 2 runs (12 atoms, 54 k-points, bands at 6 k-points): 11 to 16 s each on 16 vCPUs (Intel Xeon).", "Together these used 96 vCPU-minutes."]}}